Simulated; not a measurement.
{"formula": "LiCaInN2", "space_group": "P2_1/c", "property": "Bader charges", "method": {"name": "r²SCAN, with Bader's analysis of the density", "program": "our DFT code", "known_error": "In our tests on over 100 crystals, our DFT code's and VASP's mean charges of an element differed by 0.01 e in the median, and by about 0.3 e at most, in perchlorates, where our DFT code's match a calculation with all the electrons."}, "notes": ["A Bader charge is not an oxidation state: in a salt it's usually smaller, and in an alloy it also counts how the atoms share the space.", "Our own script averages the atoms' charges, and gives any maximum of the density on a bond between two like atoms of a non-metal or metalloid to those atoms.", "The remaining notes are on the crystal's structure and ground state.", "The gap in r²SCAN is typically 20 to 30% too narrow, by our tests."], "structure": {"cell": {"a": 6.116, "b": 7.158, "c": 6.159, "beta": 90.2}, "sites": [["Li", "4e", 0.1632, 0.1027, 0.414], ["Ca", "4e", 0.4756, 0.1298, 0.748], ["In", "4e", 0.1249, 0.6459, 0.4087], ["N", "4e", 0.2366, 0.1201, 0.0783], ["N", "4e", 0.2678, 0.6242, 0.0844]], "relaxed_in": "r²SCAN", "starting_structure": "a calculated one from the Open Quantum Materials Database"}, "values": {"mean_charges_e": {"Li": 0.86, "Ca": 1.47, "In": 1.28, "N": -1.8}, "mean_basin_volumes_Å3": {"Li": 3.2, "Ca": 12.1, "In": 16.0, "N": 18.0}}, "ground_state": {"method": "r²SCAN", "program": "our DFT code", "energy_above_hull_meV_per_atom": 1, "magnetic_order": "none"}, "run_times": {"this_property": ["Our DFT code, r²SCAN single point with Bader charges (20 atoms, 144 k-points): 15 s on 16 vCPUs (Intel Xeon)."]}}